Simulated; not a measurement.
{"what": "Modifying a surface, as before an etch: added HF, on β-Si₃N₄(0001) with 6.0 OH and 6.0 NH per nm²", "coverage": "4 HF molecules in the cell, which is 2.7 per nm², or 4/3 for each (1×1) cell of the unreconstructed face", "series": "The coverage changes, through 1, 2, 4, 6 and 8 in the cell.", "method": "Plane-wave PAW DFT in our DFT code, with a smooth cutoff centred on 570 eV, a Γ-centred 2×2 mesh, a dipole correction, and Gaussian smearing of 0.02 eV, extrapolated to zero. Slabs and gases were relaxed in r²SCAN+rVV10. RPBE, rev-vdW-DF2 and HSE06 are single points on the r²SCAN+rVV10 structures and lattice, and of those only rev-vdW-DF2 has dispersion. The cell keeps the untreated lattice, so a modified layer can be strained. Energies have no zero-point, thermal or spin–orbit terms, and none is a barrier. Each slab's energy had a search for lower electronic states, spin-polarised ones included (a lighter one in HSE06). Each gas is the lowest of a few shapes, in each functional's own lowest spin, which needn't be the measured ground state.", "starting_surface": "H₃₆N₆₀O₉Si₄₅, over 149.9 Å². The slab was cut from the bulk crystal, with five atomic planes. Its lowest layers are held at the bulk's places, and their cut bonds are capped with H. Its top was annealed with the learned potential PET-MAD-S 1.6, and r²SCAN+rVV10 then chose among several forms. The crystal's own narrow channels run straight through the slab, to its held back. Its lowest empty level lies at its back.", "search": "Basin hopping with short anneals, on the learned potentials PET-MAD-XS and PET-MAD-S (1.6), which have no spin, tried 7,971 structures, with the added atoms on the surface, in its bonds and beneath it. From the lowest, 200 more were tried on another learned potential. The lowest structures at a neighbouring coverage (after a further search) and with other added elements were also tried here, first on a learned potential. The structure shown was missed by this coverage's own search, and found by a further search from a neighbouring coverage's lowest. The surface's own atoms could move, but none was added or lost. A structure didn't count if a molecule had come off (but for a hydride that hydrogen bonds hold), if two like added atoms had bonded, if one lay among the held atoms, or if it stood over 6 Å above the starting top. DFT calculated 24 of them and relaxed 17, with PET-MAD-S choosing the optimiser's steps. The lowest in this cell needn't be the real surface's form, nor one that it can reach.", "known_errors": "This surface's values haven't been checked against measurements. On elemental metals, r²SCAN+rVV10 overbound 14 measured adatoms by a mean 12% of their bonds (0.41 eV), and RPBE erred by 5%. Against nine measured enthalpies of reactions among main-group gases, the bare electronic energies were off by a mean 2% (0.16 eV) in r²SCAN+rVV10, 8% in RPBE, 5% in rev-vdW-DF2 and 2% in HSE06. Against four of tungsten's fluorides, which also lack spin–orbit coupling, r²SCAN+rVV10 overbound by a mean 7% (0.9 eV). Removal energies haven't been checked against measurements, and aren't etch rates. They can jump by several eV between coverages, with how well the hole heals. Of about 1,600 whose remaining atoms another calculation also reached, a fifth were over 10% lower with the rest in its lowest known form. RPBE's removal energies can be far below the others'. In one test each on Si, TiN and HfO₂, relaxing the slabs in RPBE at its own volume raised them by 1, 5 and 19% (up to 0.65 eV), which closed under a fifth of that difference. A second search, twice as hard and from another seed, ended over 0.05 eV a cell above or below the first in 3 of 78 plain overlayers, and in 33 of 76 rebuilt layers. Those 33 differed by a median 3% of the mean reaction energy (0.04 eV), and four by over 10%. On the same structures and one k-point, VASP differed from our DFT code by a mean 0.7% in both 173 reaction energies (0.01 eV) and 100 removal energies (0.03 eV). Lower structures can still have been missed. A rebuilt layer's shift of levels depends on the structure that its search ended in, which all the methods share. In 76 such layers a second search moved it by a mean 22% (0.24 eV) in r²SCAN+rVV10, and by up to 2 eV, with a change of sign. It moved 78 plain overlayers' shifts by a mean 4%, and seven of those by 0.05 to 0.5 eV.", "lowest_structure_in_r²SCAN+rVV10": "Back bonds broken in the cell: 11 (5 of them to the starting surface's bridging OH, NHₓ or F). Added atoms that lie beneath a neighbour, other than H on N, O or a halogen: 0. Atoms other than H, N, O, S and halogens that lie over 1.2 Å from the starting places that they best match: 3 Si (up to 3.9 Å). Still whole: 0 of the 4 HF. New bonds among the surface's own atoms: 4 Si–N. New bonds to the starting surface's terminal groups aren't counted, though those can take part. Formed, and still on the surface: 1 NH₃.", "reaction_energies_eV (negative is downhill)": [{"reaction": "HF(g) → HF(surface, split or whole)", "methods_on_its_sign": "they agree"}], "taking_off_an_atom": {"about": "The energy to take one atom of the surface into the gas, alone or with ligands from within 5 Å. PET-MAD-S ranked up to 12 unlike atoms that have enough within that reach, mostly with only their own and the nearest others, and DFT relaxed what the easiest of those left behind. That had no further search, so each value is an upper bound on its reaction's energy in this cell. A lone atom was taken from a modified site. Bonds and moves are net changes, since a like atom can drop into the hole. Only these products were tried.", "from_this_surface": [{"leaves_as": "NH₃(g)", "its_unpaired_electrons_in_r²SCAN+rVV10": 0, "energy_eV": {"r²SCAN+rVV10": 0.7, "RPBE": 0.11, "rev-vdW-DF2": 0.64, "HSE06": 0.36}, "methods_on_the_sign": "they agree", "its_ligands": "It had 3 of its 3 ligands already.", "atoms_tried": 11, "largest_move_of_the_rest_Å": 1.54}]}, "the_modified_layer": {"about": "All in r²SCAN+rVV10, as means over each group. For the surface's own atoms, two numbers are the values before and after the modification. Bonds are judged by distance. A back bond joins two of the starting surface's atoms, other than H and terminal groups, and counts as broken once it's 25% longer or another atom has gone into it. ICOHP (more negative for a stronger covalent bond, and not a bond energy) and the bond order ICOBI come from our DFT code's own, still provisional projection, and compare only between bonds of the same elements. Bader's charges are left out where their basins are in doubt. Löwdin's depend on the projection, and show only trends. The starting surface already has atoms like the added ones, so which count as added, here and in the structure, goes only by matching their places, and differs from the net change. That also counts any contact that has only slipped across our limit for a bond, with hardly a move.", "added_atoms": [{"atoms": "4 F, bonded to 1 Si", "height_over_those_Å": 1.24, "Bader_charge_e": -0.88, "Löwdin_charge_e": -0.48, "F–Si": {"length_Å": 1.594, "ICOHP_eV": -8.74, "ICOBI": 0.64}}, {"atoms": "4 H, bonded to 1 N", "height_over_those_Å": 0.27, "Bader_charge_e": 0.4, "Löwdin_charge_e": 0.33, "H–N": {"length_Å": 1.012, "ICOHP_eV": -8.87, "ICOBI": 0.86}}], "net_change_in_the_count_of_H_atoms, by_their_bonds_to_atoms_other_than_H": {"H on N": 7, "H on O": -3}, "lowest_and_highest_added_atom_over_the_starting_top_Å": [-1.57, 2.31], "mean_distance_to_the_nearest_like_added_atom_Å": {"H": 4.27, "F": 5.04}, "the_surface's_atoms": [{"atoms": "2 N, bonded to 1 H of the added atoms", "rise_Å": 0.17, "Bader_charge_e": [-2.4, -1.99], "change_of_Löwdin_charge_e": 0.08, "back_bonds_an_atom": {"before": 3.0, "kept": 2.0, "broken": 1.0}, "kept_back_bonds": {"to": "Si", "length_Å": [1.716, 1.717], "ICOHP_eV": [-8.23, -8.37], "ICOBI": [0.788, 0.812]}}, {"atoms": "2 lifted N, bonded to 1 H of the added atoms", "rise_Å": 2.53, "Bader_charge_e": [-2.01, -1.36], "change_of_Löwdin_charge_e": 0.14, "back_bonds_an_atom": {"before": 2.0, "kept": 0.5, "broken": 1.5}, "kept_back_bonds": {"to": "Si", "length_Å": [1.716, 1.696], "ICOHP_eV": [-8.42, -8.94], "ICOBI": [0.792, 0.882]}}, {"atoms": "4 Si, bonded to 1 F of the added atoms", "rise_Å": 0.69, "Bader_charge_e": [3.23, 3.29], "change_of_Löwdin_charge_e": 0.17, "back_bonds_an_atom": {"before": 3.5, "kept": 1.5, "broken": 2.0, "new": {"N": 0.5}}, "kept_back_bonds": {"to": "N", "length_Å": [1.735, 1.717], "ICOHP_eV": [-8.11, -8.41], "ICOBI": [0.784, 0.804]}}], "broken_back_bonds_in_the_cell": 11, "held_by_hydrogen_bonds_alone": {"NH₃": 1}}, "levels_eV": {"about": "The edges are the highest filled and lowest empty levels on the mesh, from the vacuum over the top face. The whole slab's are often states of its untreated back, so the upper half's take only levels with a third or more of their weight above about the starting slab's middle, and can jump by 1 eV or more as a level crosses that share. They are a thin slab's, which may be surface states, and aren't the bulk's ionisation energy or electron affinity.", "edges": {"r²SCAN+rVV10": {"before": {"whole_slab": [-6.61, -1.92], "upper_half": [-6.83, -1.44]}, "after": {"whole_slab": [-5.81, -1.12], "upper_half": [-5.95, -0.99]}}, "HSE06": {"before": {"whole_slab": [-7.24, -2.17], "upper_half": [-7.47, -1.27]}, "after": {"whole_slab": [-6.46, -1.38], "upper_half": [-6.61, -0.94]}}}, "rise_of_the_vacuum_level_over_the_held_atoms'_potential": {"RPBE": -0.76, "rev-vdW-DF2": -0.79, "HSE06": -0.78}}, "other_structures": {"others_that_r²SCAN+rVV10_relaxed_to_within_0.01_to_0.2_eV_a_cell": 5, "some_with_other_sites_or_bonds (which needn't be the next lowest)": [{"r²SCAN+rVV10_energy_above_this_one_eV_a_cell": 0.14, "added_atoms": "4 F bonded to 1 Si; 4 H bonded to 1 N. Broken bonds of the surface's own: 10. New ones: 3."}, {"r²SCAN+rVV10_energy_above_this_one_eV_a_cell": 2.83, "added_atoms": "4 F bonded to 1 Si; 4 H bonded to 1 O. Broken bonds of the surface's own: 0."}]}, "structure": {"about": "Relaxed in r²SCAN+rVV10, in Cartesian Å, and without its 60 deepest atoms.", "cell": [[13.158, 0.0, 0.0], [-6.579, 11.395, 0.0], [0.0, 0.0, 28.0]], "added": ["H 2.66 6.44 12.63", "F -4.51 10.51 11.70", "F 8.56 2.89 11.66", "H -0.89 8.34 10.35", "H 2.84 3.93 9.88", "H 9.49 0.13 9.81", "F 4.54 2.44 8.76", "F -2.04 6.24 8.76"], "others": ["N 2.02 6.62 11.88", "H 1.26 5.96 11.84", "H -0.18 7.98 11.77", "H -1.79 7.72 11.59", "H 6.97 8.87 11.27", "H 6.90 1.78 11.12", "N -0.89 7.67 11.12", "O 10.84 3.59 10.81", "O 4.25 7.41 10.80", "O -2.30 11.27 10.76", "H -1.70 4.30 10.58", "H -0.43 6.22 10.54", "H 4.81 0.65 10.53", "Si 2.65 7.39 10.51", "H 4.87 8.11 10.50", "H 5.99 9.93 10.46", "Si -3.89 11.24 10.44", "Si 9.27 3.63 10.43", "N 6.54 9.08 10.38", "O 2.10 1.34 10.31", "O 2.10 8.93 10.30", "O 8.70 5.14 10.30", "O -0.05 5.30 10.27", "O 6.54 1.59 10.25", "H -3.65 7.71 9.80", "H -0.66 2.63 9.79", "H 5.92 6.47 9.79", "H -0.61 10.45 9.74", "N 8.62 7.61 9.32", "N 8.62 0.03 9.31", "N 2.02 3.82 9.31", "Si 1.07 5.23 9.08", "Si 7.67 9.03 9.07", "Si 7.67 1.44 9.06", "Si 1.54 9.80 9.05", "Si 8.09 6.00 9.05", "Si 1.51 2.21 9.05", "N 2.15 6.59 9.04", "N -4.37 10.37 9.03", "N 8.78 2.78 9.02", "N -0.17 9.94 8.97", "N 6.40 6.10 8.97", "N -0.19 2.28 8.96", "O 4.62 10.15 8.80", "H 4.71 11.09 8.52", "H 3.89 4.61 8.28", "H -2.72 8.44 8.26", "H 10.16 1.14 8.12", "N 4.39 7.63 7.68", "N -2.19 3.82 7.66", "N 4.40 0.03 7.65", "Si 2.66 7.41 7.59", "N 6.78 1.45 7.58", "Si 5.42 6.23 7.57", "N 6.80 9.02 7.57", "N 1.99 1.41 7.57", "Si -3.91 11.20 7.57", "N 1.98 9.01 7.57", "N 8.56 5.21 7.57", "Si -1.15 2.42 7.56", "Si 9.24 3.63 7.56", "Si -1.15 10.02 7.56", "N 0.21 5.22 7.56", "Si 5.08 9.20 7.56", "Si 5.07 1.59 7.52", "Si -1.50 5.38 7.52", "N 10.94 1.08 7.47", "N -2.17 8.68 7.45", "N 4.38 4.89 7.45", "N 8.76 0.01 6.14", "N -4.39 7.60 6.13", "N 2.18 3.80 6.13", "N 2.17 6.61 6.12", "N 8.75 2.80 6.11", "N -4.41 10.40 6.11", "Si 7.74 8.99 6.11", "Si 7.73 1.40 6.11", "Si 1.16 5.20 6.11", "Si 1.51 9.81 6.11", "Si 1.52 2.21 6.11", "N -0.21 2.38 6.11", "Si 8.09 6.02 6.10", "N 6.37 6.21 6.10", "N -0.21 10.01 6.10", "Si 3.90 4.01 6.09", "Si -2.68 7.80 6.09", "N 4.62 10.02 6.09", "N -1.98 6.21 6.09", "N 4.60 2.42 6.08", "Si 10.47 0.19 6.08"]}, "run_times": ["r²SCAN+rVV10 relaxation of the starting surface in our DFT code, with other functionals' single points (150 atoms): 835 s on 16 vCPUs (AMD EPYC).", "r²SCAN+rVV10 relaxations of a gas in our DFT code, with other functionals' single points, 2 runs (2 to 4 atoms): 56 to 1,851 s each on 8 vCPUs (AMD EPYC).", "relaxations with the treatment undone, on the learned potential PET-MAD-S (1.6): 33 s on 16 vCPUs (Intel Xeon 6975P-C).", "HSE06 single points in our DFT code, from r²SCAN+rVV10's states, 2 runs (150 to 158 atoms): 35 to 61 s each on one H100.", "basin hopping on the learned potentials PET-MAD-XS and PET-MAD-S (1.6), 4 runs (158 atoms): 3,866 to 9,070 s each on 16 vCPUs (AMD EPYC).", "random changes to structures, with no calculation: 9 s on 4 vCPUs (AMD EPYC).", "relaxations with a learned potential, and not DFT, 3 runs (158 atoms): 1 to 47 s each on one shared H100.", "r²SCAN+rVV10 relaxations of a coverage's candidates in our DFT code, with other functionals' single points, 2 runs (158 atoms): 1,010 to 2,817 s each on 16 vCPUs (AMD EPYC, Intel Xeon 6975P-C).", "r²SCAN+rVV10 relaxations of the surfaces that products leave behind, in our DFT code, with other functionals' single points (154 atoms): 836 s on 16 vCPUs (Intel Xeon 6975P-C)."]}